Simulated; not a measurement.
{"formula": "MgPtO3", "space_group": "R3c", "property": "elastic stiffness", "method": {"name": "r²SCAN, from the stresses under strains of about 1% with the atoms relaxed, at 0 K", "program": "dft", "known_error": "In our tests of r²SCAN on semiconductors and insulators without moments, the bulk modulus was typically 6% from the measured one (167 crystals), and the shear modulus 4%, mostly too high (57)."}, "notes": ["The constants are the independent ones, in Voigt's notation, with x along a and y in the plane of a and b.", "The first three moduli are a polycrystal's, as Hill's means of Reuss's and Voigt's bounds, and they give the sound speeds and the Debye temperature. The hydrostatic bulk modulus is a single crystal's, in the limit of zero pressure. The minimum conductivity is Cahill's estimate of what vibrations alone would carry in the same solid fully disordered, at high temperature, and isn't the crystal's.", "An elastically stable crystal can still have unstable vibrations.", "The values leave out spin–orbit coupling.", "The remaining notes are on the crystal's structure and ground state.", "In our tests on compounds of Rh, Ir, Pd, Pt or Au with oxygen or a halogen, the gap in r²SCAN was typically 30 to 50% narrower than HSE06's, which may itself be too wide."], "structure": {"cell": {"a": 5.149, "c": 13.722}, "sites": [["Mg", "6a", 0, 0, 0], ["Pt", "6a", 0, 0, 0.2027], ["O", "18b", 0.0348, 0.3631, 0.273]], "relaxed_in": "r²SCAN", "starting_structure": "a calculated one from the Open Quantum Materials Database"}, "values": {"bulk_modulus_GPa": 201, "shear_modulus_GPa": 95.3, "young_modulus_GPa": 247, "poisson_ratio": 0.3, "elastically_stable": true, "elastic_constants_GPa": {"C11": 319, "C12": 142, "C13": 156, "C33": 268, "C44": 134, "C14": -26.3}, "density_g_per_cm3": 8.46, "hydrostatic_bulk_modulus_GPa": 201, "bulk_modulus_bounds_GPa": [201, 202], "shear_modulus_bounds_GPa": [89.2, 101], "universal_anisotropy_index": 0.68, "bulk_over_shear_modulus": 2.11, "young_moduli_along_x_y_z_GPa": [209, 209, 162], "linear_compressibilities_along_x_y_z_per_TPa": [1.5, 1.5, 1.99], "longitudinal_sound_speed_km_per_s": 6.23, "transverse_sound_speed_km_per_s": 3.36, "mean_sound_speed_km_per_s": 3.75, "debye_temperature_K": 509, "minimum_lattice_thermal_conductivity_W_per_m_K": 1.5}, "ground_state": {"method": "r²SCAN", "program": "dft", "energy_above_hull_meV_per_atom": 21, "magnetic_order": "none"}, "run_times": {"this_property": ["r²SCAN relaxation in a fixed cell for the elastic constants, 3 runs (10 atoms, 6×6×6 k-mesh, 4 steps): 20 to 33 s each on 4 vCPUs, summing to 73 s.", "r²SCAN relaxation in a fixed cell for the elastic constants (10 atoms, 6×6×6 k-mesh, 4 steps): 13 s on 16 vCPUs (AMD EPYC).", "Together these used 8.3 vCPU-minutes."]}}